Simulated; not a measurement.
{"formula": "GdCl3", "space_group": "Cmcm", "property": "Mössbauer parameters", "of": {"nucleus": "155Gd"}, "method": {"name": "r²SCAN+rVV10", "program": "dft", "known_error": "In our tests its isomer shifts missed 17 measured ones by 0.02 mm/s on average, of a range of 0.7."}, "notes": ["The parameters are for atoms at rest. Velocities are for the γ ray of 86.5 keV. The coupling is eQVzz, for the ground level's tabulated quadrupole moment Q of +1270 mb (Stone, IAEA, INDC(NDS)-0833, 2021).", "The isomer shift is against a source in SmPd₃, from the density at the nucleus by a straight line that is fitted to the measured shifts of 17 sites. Thirteen of those sites are in closely related silicides, and none is in an oxide. In our tests on three metals, Vzz was 0.4 to 1.6 times the measured one.", "Spin–orbit coupling is left out, which can move the gradients at and beside Gd. In our tests it moved some heavy elements' by next to nothing, and Bi's in Bi₂Se₃ by over half.", "The gradients are those of the magnetic state, whose order, uneven filling of the orbitals or slight distortion can give a site a gradient or an asymmetry that the structure's symmetry forbids.", "The remaining notes are on the crystal's structure and ground state.", "The gap of a halide in r²SCAN+rVV10 is typically 25 to 35% too narrow, by our tests.", "r²SCAN+rVV10 can choose the wrong magnetic order, or give one to a crystal that really has none."], "caution": "The crystal's structure or ground state is in some doubt; see the notes after the results.", "structure": {"cell": {"a": 3.865, "b": 11.682, "c": 8.512}, "sites": [["Gd", "4c", 0, 0.2434, 0.25], ["Cl", "4c", 0, 0.5829, 0.25], ["Cl", "8f", 0, 0.1465, 0.5655]], "relaxed_in": "r²SCAN+rVV10", "starting_structure": "a calculated one from the Open Quantum Materials Database"}, "values": {"sites": {"Gd": {"isomer_shift_mm_per_s": 0.61, "quadrupole_coupling_mm_per_s": -4.12, "Vzz_1e21_V_per_m2": -9.37, "asymmetry": 0.21, "Vzz_axis": "along a"}}}, "ground_state": {"method": "r²SCAN+rVV10", "program": "dft", "energy_above_hull_meV_per_atom": 0, "magnetic_order": "ferromagnetic", "kind_of_order_is_decided_in_this_method": false}, "notes_on_the_results": {"notes": ["No hyperfine field is given, since in our tests at Eu and Gd its contact part was 3 to 8 times the whole measured field.", "The remaining notes are on the crystal's structure and ground state.", "The magnetic order is undecided, since the lowest states are too close to rank with confidence."]}, "run_times": {"this_property": ["r²SCAN+rVV10 single point with electric field gradients (8 atoms, 240 k-points, spin-polarised): 35 s on 16 vCPUs (Intel Xeon)."]}}